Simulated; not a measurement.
{"formula": "Y3CuSnS7", "space_group": "P6_3", "property": "surface energy and band edges", "of": {"face": "(2 0 -2 1)", "terminations": ["S, with CuS2 at 0.16 Å beneath it as cut", "3 S, with 3 S at 0.23 Å and S at 0.91 Å beneath it as cut"]}, "method": {"name": "r²SCAN on a slab", "program": "dft"}, "notes": ["The cut breaks 10.2 Y–S (2.72 to 3.16 Å), 1.4 Cu–S (2.21 Å) and 0.7 Sn–S (2.40 Å) bonds per nm², besides 1.4 Y–Cu (3.13 Å) contacts, for the two new faces together.", "The slab's two sides differ, so its energy and stress are their means, and any pair of numbers is in the order of the terminations.", "The slab is bare and stoichiometric. A learned potential (PET-OMat) chose its cut.", "The values leave out spin–orbit coupling.", "The remaining notes are on the crystal's structure and ground state.", "r²SCAN puts Cu's and Ag's filled d levels too high, so such a compound's gap is typically 0.6 to 1.1 eV too narrow, and can close."], "caution": "Some of these results are doubtful; see the notes after them.", "structure": {"cell": {"a": 9.736, "c": 6.259}, "sites": [["Y", "6c", 0.1526, 0.3602, 0], ["Cu", "2a", 0, 0, 0.3847], ["Sn", "2b", "1/3", "2/3", 0.5648], ["S", "2b", "1/3", "2/3", 0.184], ["S", "6c", 0.0831, 0.5612, 0.7449], ["S", "6c", 0.1161, 0.2607, 0.4173]], "relaxed_in": "r²SCAN", "starting_structure": "a calculated one from the Materials Project", "slab": {"atoms": 120, "thickness_A": 17.5, "surface_cell": {"a": 9.74, "b": 15.86, "gamma": 72.1}}}, "values": {"mean_surface_energy_J_per_m2": null, "ionisation_energy_eV": null, "electron_affinity_eV": null}, "ground_state": {"method": "r²SCAN", "program": "dft", "energy_above_hull_meV_per_atom": 15, "magnetic_order": "none"}, "notes_on_the_results": {"notes": ["As cut, the slab has an electric field inside, from a polar cut or from charge that passes between its sides, and it wasn't relaxed. Another termination of this face needn't have one. Such a field tilts a slab's levels, and makes its energy depend on its thickness. So its figures are unreliable, and none is given as a value."], "on_the_method": {"known_error": "None applies, since it gives no value."}}, "run_times": {"this_property": ["The learned potential PET-OMat, first guess at the structure, which DFT may not use (24 atoms): 10 s on 4 vCPUs (AMD EPYC).", "The learned potential PET-OMat, screening and relaxations of candidate slabs, 5 runs (at most 128 atoms): from 74 s (1 face) to 7.8 min (13 faces) on 16 vCPUs, summing to 14 min.", "r²SCAN relaxation in a fixed cell, 8 runs (cell with vacuum): from 17 s (48 atoms, 6 k-points, 6 steps) to 2.3 min (120 atoms, 3 k-points, 8 steps) on 16 vCPUs, summing to 9.3 min.", "r²SCAN single point, 25 runs: from 15 s (72 atoms, 2 k-points, cell with vacuum) to 20 min (144 atoms, 24 k-points, cell with vacuum) on 16 vCPUs, summing to 88 min.", "r²SCAN single point, 7 runs: from 29 s (24 atoms, 36 k-points) to 67 s (24 atoms, 42 k-points) on 4 vCPUs (Intel Xeon), summing to 5.9 min.", "r²SCAN single point with band energies, 4 runs (bands at 14 k-points, cell with vacuum): from 2.5 min (72 atoms, 12 k-points) to 7.9 min (120 atoms, 8 k-points) on 16 vCPUs (Intel Xeon), summing to 20 min.", "r²SCAN single point with band energies (24 atoms, 36 k-points, bands at 1 k-point): 27 s on 4 vCPUs (Intel Xeon).", "HSE06 single point with band energies (24 atoms, 36 k-points, bands at 2 k-points): 65 s on 16 vCPUs (AMD EPYC).", "HSE06 single point, 4 runs (cell with vacuum): from 79 s (48 atoms, 4 k-points) to 2.3 min (72 atoms, 2 k-points) on 16 vCPUs (Intel Xeon), summing to 7.2 min.", "Together these used 38 vCPU-hours.", "These runs were for 9 cuts of its faces together."]}}